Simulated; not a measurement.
{"formula": "C24H22CuN4O10S2", "space_group": "P-1", "property": "electric field gradients and quadrupole couplings", "method": {"name": "r²SCAN+rVV10", "program": "dft", "known_error": "In our tests on 74 crystals, none a known magnet or with a U, 83 quadrupole couplings lay typically 10% from the measured ones, but small ones can be far off, and in four salts with nearly degenerate d orbitals Fe's Mössbauer splittings were mostly 1.6 to 3 times too large."}, "notes": ["The gradients are for atoms at rest. Vzz is the tensor's principal value of largest size. A coupling is the size of eQVzz/h, for the isotope's tabulated quadrupole moment Q (Stone, IAEA, INDC(NDS)-0833, 2021). A site's number counts its element's sites in the structure's order.", "The gradients are those of the magnetic state, whose order, uneven filling of the orbitals or slight distortion can give a site a gradient or an asymmetry that the structure's symmetry forbids. Where it makes a site's atoms differ, the largest is given. An NQR line leaves out the hyperfine field of that order, which would split it.", "Our tests had no ²H, and no ¹⁴N in a molecule. Where water or a CH₃, NH₃ or NH₄ group turns, a measured coupling is an average, and can be far smaller.", "The remaining notes are on the crystal's structure and ground state.", "r²SCAN binds monovalent Cu in oxides too weakly against divalent Cu and the metal, by about 0.1 eV for each Cu atom in our test against measurement. So it makes Cu₂O unstable against CuO and Cu, though the real one is stable.", "Without a U, the gap in r²SCAN+rVV10 of a compound with moments on an open d shell can be several times too narrow.", "r²SCAN+rVV10 can choose the wrong magnetic order, or give one to a crystal that really has none."], "caution": "Some of these results are doubtful; see the notes after them.", "structure": {"cell": {"a": 7.85, "b": 8.399, "c": 10.743, "alpha": 92.94, "beta": 110.35, "gamma": 112.97}, "sites": [["N", "2i", 0.0998, 0.8638, 0.9181], ["N", "2i", 0.313, 0.2377, 0.3993], ["H", "2i", 0.0069, 0.7883, 0.3031], ["H", "2i", 0.0709, 0.3932, 0.3902], ["H", "2i", 0.1568, 0.8924, 0.5546], ["H", "2i", 0.182, 0.6811, 0.194], ["H", "2i", 0.2311, 0.5593, 0.7282], ["H", "2i", 0.2527, 0.2455, 0.8827], ["H", "2i", 0.2686, 0.355, 0.0131], ["H", "2i", 0.2699, 0.3015, 0.4581], ["H", "2i", 0.3523, 0.907, 0.0879], ["H", "2i", 0.4485, 0.712, 0.9728], ["H", "2i", 0.4707, 0.8777, 0.6936], ["Cu", "1a", 0, 0, 0], ["C", "2i", 0.0252, 0.6732, 0.7152], ["C", "2i", 0.0183, 0.2166, 0.2135], ["C", "2i", 0.1471, 0.7854, 0.3649], ["C", "2i", 0.1949, 0.6458, 0.7819], ["C", "2i", 0.1961, 0.1772, 0.2668], ["C", "2i", 0.2295, 0.8408, 0.5052], ["C", "2i", 0.2463, 0.7256, 0.3036], ["C", "2i", 0.2633, 0.839, 0.9822], ["C", "2i", 0.3156, 0.73, 0.9169], ["C", "2i", 0.4075, 0.8343, 0.5846], ["C", "2i", 0.4267, 0.7199, 0.381], ["C", "2i", 0.4917, 0.2264, 0.4759], ["O", "2i", 0.1759, 0.2595, 0.9334], ["O", "2i", 0.2247, 0.0885, 0.1853], ["O", "2i", 0.3072, 0.3955, 0.615], ["O", "2i", 0.3545, 0.1903, 0.7615], ["O", "2i", 0.3868, 0.5062, 0.1783], ["S", "2i", 0.4529, 0.3452, 0.7116]], "relaxed_in": "r²SCAN+rVV10", "starting_structure": "a measured one from the Crystallography Open Database"}, "values": {"sites": {"N1": {"Vzz_1e21_V_per_m2": -5.8, "asymmetry": 0.04, "isotope": "14N", "quadrupole_coupling_size_MHz": 2.87, "highest_NQR_line_MHz": 2.18}, "N2": {"Vzz_1e21_V_per_m2": -5.34, "asymmetry": 0.8, "isotope": "14N", "quadrupole_coupling_size_MHz": 2.64, "highest_NQR_line_MHz": 2.51}, "H1": {"Vzz_1e21_V_per_m2": 2.91, "asymmetry": 0.04, "isotope": "2H", "quadrupole_coupling_size_MHz": 0.201, "highest_NQR_line_MHz": 0.153}, "H2": {"Vzz_1e21_V_per_m2": 2.79, "asymmetry": 0.08, "isotope": "2H", "quadrupole_coupling_size_MHz": 0.193, "highest_NQR_line_MHz": 0.148}, "H3": {"Vzz_1e21_V_per_m2": 2.86, "asymmetry": 0.04, "isotope": "2H", "quadrupole_coupling_size_MHz": 0.198, "highest_NQR_line_MHz": 0.151}, "H4": {"Vzz_1e21_V_per_m2": 2.86, "asymmetry": 0.05, "isotope": "2H", "quadrupole_coupling_size_MHz": 0.197, "highest_NQR_line_MHz": 0.15}, "H5": {"Vzz_1e21_V_per_m2": 2.66, "asymmetry": 0.04, "isotope": "2H", "quadrupole_coupling_size_MHz": 0.184, "highest_NQR_line_MHz": 0.14}, "H6": {"Vzz_1e21_V_per_m2": 3.69, "asymmetry": 0.12, "isotope": "2H", "quadrupole_coupling_size_MHz": 0.255, "highest_NQR_line_MHz": 0.199}, "H7": {"Vzz_1e21_V_per_m2": 3.78, "asymmetry": 0.12, "isotope": "2H", "quadrupole_coupling_size_MHz": 0.261, "highest_NQR_line_MHz": 0.204}, "H8": {"Vzz_1e21_V_per_m2": 2.75, "asymmetry": 0.23, "isotope": "2H", "quadrupole_coupling_size_MHz": 0.19, "highest_NQR_line_MHz": 0.153}, "H9": {"Vzz_1e21_V_per_m2": 2.79, "asymmetry": 0.05, "isotope": "2H", "quadrupole_coupling_size_MHz": 0.193, "highest_NQR_line_MHz": 0.147}, "H10": {"Vzz_1e21_V_per_m2": 2.91, "asymmetry": 0.05, "isotope": "2H", "quadrupole_coupling_size_MHz": 0.201, "highest_NQR_line_MHz": 0.153}, "H11": {"Vzz_1e21_V_per_m2": 2.93, "asymmetry": 0.06, "isotope": "2H", "quadrupole_coupling_size_MHz": 0.202, "highest_NQR_line_MHz": 0.155}, "Cu": {"Vzz_1e21_V_per_m2": -15.0, "asymmetry": 0.29, "Vzz_axis": "at 90° to its shortest bond (to N)", "isotope": "63Cu", "quadrupole_coupling_size_MHz": 80.0, "highest_NQR_line_MHz": 40.6}, "C1": {"Vzz_1e21_V_per_m2": 3.17, "asymmetry": 0.15}, "C2": {"Vzz_1e21_V_per_m2": -2.02, "asymmetry": 0.79}, "C3": {"Vzz_1e21_V_per_m2": 3.07, "asymmetry": 0.09}, "C4": {"Vzz_1e21_V_per_m2": 4.32, "asymmetry": 0.18}, "C5": {"Vzz_1e21_V_per_m2": 2.87, "asymmetry": 0.52}, "C6": {"Vzz_1e21_V_per_m2": 3.32, "asymmetry": 0.12}, "C7": {"Vzz_1e21_V_per_m2": 3.07, "asymmetry": 0.24}, "C8": {"Vzz_1e21_V_per_m2": 3.13, "asymmetry": 0.91}, "C9": {"Vzz_1e21_V_per_m2": 3.39, "asymmetry": 0.11}, "C10": {"Vzz_1e21_V_per_m2": 2.64, "asymmetry": 0.43}, "C11": {"Vzz_1e21_V_per_m2": -1.65, "asymmetry": 0.2}, "C12": {"Vzz_1e21_V_per_m2": -2.71, "asymmetry": 0.11}, "O1": {"Vzz_1e21_V_per_m2": -13.8, "asymmetry": 0.83, "isotope": "17O", "quadrupole_coupling_size_MHz": 8.52, "highest_NQR_line_MHz": 2.32}, "O2": {"Vzz_1e21_V_per_m2": -10.9, "asymmetry": 0.88, "isotope": "17O", "quadrupole_coupling_size_MHz": 6.76, "highest_NQR_line_MHz": 1.82}, "O3": {"Vzz_1e21_V_per_m2": 12.4, "asymmetry": 0.22, "isotope": "17O", "quadrupole_coupling_size_MHz": 7.69, "highest_NQR_line_MHz": 2.29}, "O4": {"Vzz_1e21_V_per_m2": 12.1, "asymmetry": 0.27, "isotope": "17O", "quadrupole_coupling_size_MHz": 7.51, "highest_NQR_line_MHz": 2.22}, "O5": {"Vzz_1e21_V_per_m2": 12.4, "asymmetry": 0.21, "isotope": "17O", "quadrupole_coupling_size_MHz": 7.68, "highest_NQR_line_MHz": 2.28}, "S": {"Vzz_1e21_V_per_m2": 0.35, "asymmetry": 0.21, "isotope": "33S", "quadrupole_coupling_size_MHz": 0.581, "highest_NQR_line_MHz": 0.293}}}, "ground_state": {"method": "r²SCAN+rVV10", "program": "dft", "energy_above_hull_meV_per_atom": 217, "magnetic_order": "ferromagnetic", "kind_of_order_is_decided_in_this_method": false}, "notes_on_the_results": {"notes": ["By Löwdin's projections, Cu's d orbitals hold 9.27 electrons, and dxy + dx²−y² − (dxz + dyz)/2 − dz² is −0.60, with z along the axis of Vzz. These counts move charge from anions to cations, so they compare only between sites with like neighbours, and to about 0.03 electron. A positive imbalance makes Vzz more positive, but uneven p orbitals, which aren't counted, often outweigh it.", "Where the asymmetry is near 1, Vzz's sign and axis say little.", "The remaining notes are on the crystal's structure and ground state.", "Its volume ends 7% smaller than in the measured structure from which it began. The calculation leaves out thermal and zero-point expansion.", "The magnetic order is undecided, since the lowest states are too close to rank with confidence. The spins lie 7.8 Å or more apart and hardly couple, so they would be paramagnetic at all but the lowest temperatures."]}, "run_times": {"this_property": ["r²SCAN+rVV10 single point with electric field gradients (63 atoms, 80 k-points, spin-polarised): 3.0 min on 16 vCPUs (Intel Xeon).", "r²SCAN+rVV10 single point (63 atoms, 80 k-points, spin-polarised): 1.7 min on 16 vCPUs (AMD EPYC).", "Together these used 75 vCPU-minutes."]}}